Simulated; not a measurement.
{"formula": "Cr2NiIr9", "space_group": "P4/mmm", "property": "plasma frequency and Fermi velocity", "method": {"name": "r²SCAN", "program": "The DFT code and BoltzTraP2 26.3.1", "known_error": "In our tests on 28 metals, its plasma frequencies missed the measured ones by 13% in the median and were mostly too high, most of all in the magnets Fe and FeSn, at 1.7 and 2.6 times the measured."}, "notes": ["BoltzTraP2 interpolated the bands from 2052 irreducible k-points. The sums over the Fermi surface are at 300 K, without spin–orbit coupling. The plasma frequency is Drude's, unscreened. All electrons are taken to have one mean free path λ, which isn't calculated. Correlations that make electrons heavier are left out.", "These are the figures of the magnetic order that is given, and can change much with that order.", "The remaining notes are on the crystal's structure and ground state.", "r²SCAN puts the magnetic metals Cr, Fe and Co too low in energy beside many of their compounds, so one that has been made can seem unstable, most of all where that element is among its competing phases.", "r²SCAN can give a metal moments that are too large, or that the real one lacks, and can choose the wrong order."], "structure": {"cell": {"a": 3.795, "c": 11.395}, "sites": [["Cr", "2g", 0, 0, 0.33], ["Ni", "1a", 0, 0, 0], ["Ir", "1c", 0.5, 0.5, 0], ["Ir", "2e", 0, 0.5, 0.5], ["Ir", "2h", 0.5, 0.5, 0.3337], ["Ir", "4i", 0, 0.5, 0.1673]], "relaxed_in": "r²SCAN", "starting_structure": "a calculated one from the Alexandria database"}, "values": {"plasma_frequency_eV": 6.09, "rms_fermi_velocity_1e5_m_per_s": 4.89, "resistivity_times_mean_free_path_1e-16_ohm_m2": 7.12, "lowest_plasma_frequency_eV": 5.08, "highest_plasma_frequency_eV": 6.54, "resistivity_times_mean_free_path_along_best_axis_1e-16_ohm_m2": 6.15, "resistivity_times_mean_free_path_along_worst_axis_1e-16_ohm_m2": 10.4, "spin_polarisation_of_current_percent": 29}, "ground_state": {"method": "r²SCAN", "program": "dft", "energy_above_hull_meV_per_atom": 28, "magnetic_order": "ferrimagnetic"}, "notes_on_the_results": {"notes": ["The plasma frequency is 6.54 eV in the ab plane and 5.08 along c, with a root mean square of 6.09.", "The resistivity times λ is 6.15 × 10⁻¹⁶ Ω m² in the ab plane and 10.4 along c, with a harmonic mean of 7.12.", "The mean plasma frequency is 4.90 eV for the majority spin and 3.63 eV for the minority spin, which add in squares. In these sums the two spins have 0.47 and 0.34 states per eV and atom, with root-mean-square velocities of 5.16 and 4.49 × 10⁵ m/s. With one relaxation time, the current's spin polarisation is 29%, in favour of the majority spin."]}, "run_times": {"this_property": ["r²SCAN single point with band energies, 15 runs (12 atoms, 486 k-points, spin-polarised): from 24 s (bands at 126 k-points) to 73 s (bands at 320 k-points) on 16 vCPUs, summing to 13 min.", "BoltzTraP2, band interpolation and Boltzmann transport, 5 runs (12 atoms): from 8 s (31 bands, 56 irreducible k-points) to 48 s (32 bands, 2,052 irreducible k-points) on 4 vCPUs (AMD EPYC), summing to 97 s.", "Together these used 3.6 vCPU-hours."]}}